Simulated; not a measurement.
{"formula": "EuMnOS", "space_group": "P6_3mc", "property": "refractive index and optical absorption", "method": {"name": "r²SCAN by independent particles, moved to HSE06's gap, without excitons, local fields, phonons or spin–orbit coupling", "program": "dft", "known_error": "We have no test on magnets, and in our tests on 54 other crystals with direct gaps over 1.2 eV, it missed the refractive index measured below the gap by 3% on average."}, "notes": ["HSE06 can hold up moments and open a false gap in a compound that is really a metal, as many with one d electron or a mixed valence are.", "The onsets share the error of HSE06's gap. In our tests on three rock-salt chalcogenides of divalent europium, HSE06's gap was 1 to 1.5 eV narrower than the measured one, and we have no test on its other compounds.", "The remaining notes are on the crystal's structure and ground state.", "r²SCAN can make the volume of a compound of divalent Eu 5% too small.", "r²SCAN puts europium's filled 4f states too high, so the real gap may be much wider than r²SCAN's.", "r²SCAN can choose the wrong magnetic order, or give one to a crystal that really has none."], "caution": "Some of these results are doubtful; see the notes after them.", "structure": {"cell": {"a": 3.913, "c": 11.362}, "sites": [["Eu", "2b", "1/3", "2/3", 0], ["Mn", "2a", 0, 0, 0.2365], ["O", "2a", 0, 0, 0.0662], ["S", "2b", "1/3", "2/3", 0.3135]], "relaxed_in": "r²SCAN", "starting_structure": "a calculated one from the Alexandria database"}, "values": {"refractive_index_at_long_wavelengths": 2.59, "electronic_permittivity": 6.72, "refractive_index_at_589_nm": 2.65, "refractive_index_at_589_nm_by_polarisation": {"across c": 2.52, "along c": 2.9}, "birefringence_at_long_wavelengths": 0.08, "birefringence_at_589_nm": 0.446, "abbe_number": null, "onset_of_direct_absorption_at_1_per_μm_eV": 1.75, "onset_above_band_gap_eV": 0.08, "onset_of_direct_absorption_at_10_per_μm_eV": 1.84, "direct_absorption_at_589_nm_per_μm": 39, "efficiency_of_an_ideal_solar_cell_0.5_μm_thick_by_direct_absorption_percent": 26.6}, "ground_state": {"method": "r²SCAN", "program": "dft", "energy_above_hull_meV_per_atom": 0, "magnetic_order": "antiferromagnetic", "kind_of_order_is_decided_in_this_method": false}, "notes_on_the_results": {"notes": ["Every transition is moved up by 1.34 eV, which makes the least direct gap 1.73 eV, as in HSE06. The band gap in HSE06 is 1.68 eV, and without phonons nothing is absorbed between the two.", "The transition across r²SCAN's least direct gap is weak: its Kane energy 2|p|²/m is 0.01 eV, as a mean over polarisations (0.02 across c and 0.00 along c). That is summed over the 2 transitions within about 0.03 eV of the lowest. The first transition at that point whose mean Kane energy is 1 eV or more lies 2.50 eV higher.", "The polarisations' onsets lie close together: their spread, from where one reaches 1 per μm to where all do, is 0.05 eV.", "Up to 9 eV, the mean ε₂, smoothed by 0.1 eV, has peaks of 9.2 at 2.0 eV and 4.2 at 4.3 eV.", "Light of 589 nm lies above the direct gap, so the index there is the real part of a complex one, which we haven't tested and which can change fast with the wavelength. The mean index doesn't rise from 656 nm to 486, where it is 3.83 and 2.27, so it has no Abbe number.", "Sunlight (AM1.5G) offers 23.1 mA/cm² above the band gap of 1.68 eV, of which a film 500 nm thick on a mirror, with no reflection at its front, absorbs 21.0 by direct transitions. With only the radiative loss of a perfect absorber with that gap, a film's efficiency would be 26.6%. That is as uncertain as the absorption near the edge.", "The shift exceeds the gap that it corrects, so the strength of the absorption near the edge is uncertain. Where that absorption is strong, the index is uncertain too, even at long wavelengths. In a magnet one shift for all transitions is crude, and those within an ion's own shell, which colour many such crystals, are missing. Its magnetic order, with its orbitals, has less symmetry than the given structure, and so adds to any difference between polarisations. Domains, or warmth, would average that part out. r²SCAN misplaces the f levels of Eu, so the transitions from or to them are unreliable.", "The order of its spins splits polarisations that the given structure makes alike, so the spread of the onsets is unsure, and the birefringence may owe something to that order.", "The remaining notes are on the crystal's structure and ground state.", "The magnetic order is undecided, since the states that were compared may fill their orbitals differently.", "In its magnetic order, a distortion shifts atoms by up to 0.03 Å, which is averaged out in the structure that is given."]}, "run_times": {"this_property": ["HSE06 single point with band energies (16 atoms, 30 k-points, bands at 7 k-points, spin-polarised): 51 s on 16 vCPUs (AMD EPYC).", "r²SCAN single point with independent-particle optics (16 atoms, 200 k-points, 216 bands, k·p interpolation between the k-points, spin-polarised): 4.3 min on 16 vCPUs (Intel Xeon).", "r²SCAN single point with independent-particle optics (16 atoms, 200 k-points, 1 k-point for the optics, 88 empty bands, spin-polarised): 4.9 min on 16 vCPUs (Intel Xeon).", "Together these used 2.7 vCPU-hours."]}}